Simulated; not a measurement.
{"formula": "C5H4LiNO3S", "space_group": "P-1", "property": "effective masses", "method": {"name": "r²SCAN+rVV10 without spin–orbit coupling or phonons, as the bare bands' conductivity masses, averaged over each edge's carriers at 300 K", "program": "The DFT code and BoltzTraP2 26.3.1"}, "notes": ["A carrier's mass is the harmonic mean over directions.", "The distance to the next band is the least at one k-point, among the states within 0.1 eV of the edge.", "A density-of-states mass gives the effective density of states at 300 K, and can lie under the conductivity mass where a band isn't parabolic.", "Values are capped at 50 mₑ. A heavier mass is only rough, and the interpolation's noise can make it far too light.", "Coordinates of k are in the reciprocal axes of the conventional cell.", "The remaining notes are on the crystal's structure and ground state.", "The gap in r²SCAN+rVV10 is typically 20 to 30% too narrow, by our tests."], "caution": "Some of these results are doubtful; see the notes after them.", "structure": {"cell": {"a": 7.587, "b": 8.715, "c": 10.212, "alpha": 80.5, "beta": 72.17, "gamma": 82.03}, "sites": [["Li", "2i", 0.0505, 0.1727, 0.1116], ["Li", "2i", 0.1229, 0.3202, 0.6238], ["C", "2i", 0.2705, 0.947, 0.4072], ["C", "2i", 0.2624, 0.4303, 0.905], ["C", "2i", 0.2994, 0.798, 0.4744], ["C", "2i", 0.3935, 0.7096, 0.1], ["C", "2i", 0.4072, 0.5644, 0.1785], ["C", "2i", 0.399, 0.0525, 0.6812], ["C", "2i", 0.425, 0.0236, 0.3294], ["C", "2i", 0.4163, 0.5066, 0.825], ["C", "2i", 0.445, 0.2233, 0.9787], ["C", "2i", 0.4802, 0.7307, 0.4596], ["O", "2i", 0.0376, 0.7123, 0.196], ["O", "2i", 0.0398, 0.2631, 0.483], ["O", "2i", 0.0631, 0.7467, 0.7169], ["O", "2i", 0.1655, 0.8151, 0.9544], ["O", "2i", 0.1827, 0.5302, 0.5818], ["O", "2i", 0.171, 0.9632, 0.1346], ["N", "2i", 0.2749, 0.2912, 0.9819], ["N", "2i", 0.3714, 0.1971, 0.6175], ["H", "2i", 0.1321, 1.0021, 0.4138], ["H", "2i", 0.1237, 0.4821, 0.9059], ["H", "2i", 0.2827, 0.5099, 0.2402], ["H", "2i", 0.2756, -0.0032, 0.7435], ["H", "2i", 0.4081, 0.1409, 0.277], ["H", "2i", 0.3951, 0.6201, 0.7675], ["H", "2i", 0.4512, 0.1108, 0.0419], ["H", "2i", 0.5072, 0.6142, 0.5102], ["S", "2i", 0.1107, 0.6942, 0.5808], ["S", "2i", 0.1737, 0.8084, 0.0965]], "relaxed_in": "r²SCAN+rVV10", "starting_structure": "a measured one from the Crystallography Open Database"}, "values": {"electron_mass_mₑ": 16, "electron_masses_by_direction_mₑ": {"at 6° from the normal to the ac plane": 9.4, "at 6° from c": 16, "at 6° from the normal to the bc plane": "over 50"}, "electron_density_of_states_mass_mₑ": 9.0, "effective_density_of_conduction_states_at_300_K_per_cm3": 6.8e+20, "conduction_bottom_at": "zone-boundary point k = (0, 0.5, 0.5)", "distance_to_the_next_conduction_band_eV": 0.0, "hole_mass_mₑ": 26, "hole_masses_by_direction_mₑ": {"at 13° from [101]": 15, "at 23° from [10−1]": 30, "at 12° from the normal to the ac plane": "over 50"}, "hole_density_of_states_mass_mₑ": 15, "effective_density_of_valence_states_at_300_K_per_cm3": 1.5e+21, "valence_top_at": "zone-boundary point k = (0.5, 0.5, 0.5)", "distance_to_the_next_valence_band_eV": 0.01}, "ground_state": {"method": "r²SCAN+rVV10", "program": "dft", "energy_above_hull_meV_per_atom": 225, "magnetic_order": "none"}, "notes_on_the_results": {"notes": ["Electrons, whose edge lies at the zone-boundary point k = (0, 0.5, 0.5): 9.45 mₑ at 6° from the normal to the ac plane, 15.9 at 6° from c and 52 at 6° from the normal to the bc plane, with a harmonic mean of 16.0. Their density-of-states mass, with all bands and valleys, is 9.03 mₑ. At the edge's own wavevector, the next band lies 0.16 eV higher. Among the states within 0.1 eV of the edge, that vertical distance falls to zero.", "Holes, whose edge lies at the zone-boundary point k = (0.5, 0.5, 0.5): 14.6 mₑ at 13° from [101], 30.2 at 23° from [10−1] and 65 at 12° from the normal to the ac plane, with a harmonic mean of 25.7. Their density-of-states mass, with all bands and valleys, is 15.2 mₑ. At the edge's own wavevector, the next band lies 0.08 eV lower. Among the states within 0.1 eV of the edge, that vertical distance falls to about 0.01 eV."], "on_the_method": {"known_error": "We have no test on bands as narrow as its electrons' and holes', whose masses depend strongly on the functional, and whose real carriers often hop as small polarons."}}, "run_times": {"this_property": ["r²SCAN+rVV10 single point with band energies, 6 runs (60 atoms, 18 k-points): from 8 s (bands at 1 k-point) to 91 s (bands at 320 k-points) on 16 vCPUs (AMD EPYC), summing to 4.6 min.", "BoltzTraP2, band interpolation and Boltzmann transport (60 atoms, 18 bands, 303 irreducible k-points): 7 s on 4 vCPUs (AMD EPYC).", "Together these used 74 vCPU-minutes."]}}